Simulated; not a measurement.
{"formula": "TlUBr6", "space_group": "Cc", "property": "altermagnetism and spin splitting", "method": {"name": "r²SCAN+rVV10", "program": "dft", "known_error": "Its classing of a given order agreed with a second analysis for all 137 antiferromagnets in our tests, and r²SCAN overstated the largest splitting by 40% in the one metal that we set against photoemission (Yang et al., arXiv:2405.12575)."}, "notes": ["These values belong to the calculated collinear order, which may well not be the real one, and another order would have others.", "In the calculated order, spins are opposed in all of the U–U pairs at 6.59 Å and in none at 7.48 Å. The real crystal's pattern can be another.", "The remaining notes are on the crystal's structure and ground state.", "A partly filled 5f shell has several states in r²SCAN, and a calculation can end in one that is up to 0.1 eV per atom above the lowest, with another gap and another ranking of the magnetic orders.", "The moments on uranium are the spins alone, without the orbital moment, which opposes the spin and is usually as large or larger. The real moments on uranium, and their order, may be quite different, or they may vanish.", "r²SCAN puts the filled 5f levels of uranium too high and the empty ones too low, so the real gap may be much wider than r²SCAN's, as it was by 1.5 to 2 eV in our tests of three dioxides.", "With spin–orbit coupling a gap in r²SCAN+rVV10 is usually too narrow, so it needn't be nearer the real one than the gap without.", "r²SCAN+rVV10 can choose the wrong magnetic order, or give one to a crystal that really has none."], "caution": "Some of these results are doubtful; see the notes after them.", "values": {"is_altermagnet": true, "largest_spin_moment_within_a_sphere_μB": 1.2, "wave_type": "d", "mean_splitting_in_the_top_1_eV_of_filled_states_eV": 0.006, "mean_splitting_in_the_bottom_1_eV_of_empty_states_eV": 0.004, "largest_splitting_in_those_filled_states_eV": 0.033, "is_clearly_below_other_sorts_of_order": false, "best_other_order_less_best_altermagnet_meV_per_magnetic_atom": -0.1}, "structure": {"cell": {"a": 7.482, "b": 12.94, "c": 12.617, "beta": 102.5}, "sites": [["Tl", "4a", 0, 0.0947, 0], ["U", "4a", 0.0284, 0.4269, 0.0876], ["Br", "4a", 0.0525, 0.4029, 0.4694], ["Br", "4a", 0.1984, 0.3174, 0.9566], ["Br", "4a", 0.2048, 0.1211, 0.4572], ["Br", "4a", 0.3576, 0.4688, 0.2181], ["Br", "4a", 0.3538, 0.0453, 0.2061], ["Br", "4a", 0.4878, 0.242, 0.703]], "relaxed_in": "r²SCAN+rVV10", "starting_structure": "a guess, made by putting other elements into another crystal's structure, and relaxing or resizing it with learned potentials"}, "ground_state": {"method": "r²SCAN+rVV10", "program": "dft", "energy_above_hull_meV_per_atom": 0, "magnetic_order": "antiferromagnetic", "kind_of_order_is_decided_in_this_method": false}, "notes_on_the_results": {"notes": ["It is an altermagnet, of d-wave type. No translation or inversion takes one spin's atoms to the other's, but a glide reflection does. So the two spins' bands are split, with a sign that changes across two surfaces through Γ. Of the orders that were searched, the best that isn't an altermagnet lies within 0.5 meV per U of it, which is too close to rank. That compares the best order of each sort on the structure and k-points of the search's rougher runs, and so leaves out what each gains by relaxing. An order that alternates from cell to cell is no altermagnet. For each of the 5 distinct ways to double the cell, the one that is most like this order was also run, with no atom moved from this order's own relaxed structure. The lowest of those, which alternates across the (110) planes, lies within 0.5 meV per U of it, which is too close to rank. The energy that is given for the best other order counts the lowest of the doubled cells too.", "The splittings leave out spin–orbit coupling, and are between each band and the same band of the other spin at its k-point. A mean splitting is over a mesh of 251 k-points that is skewed to keep off the planes where symmetry allows no splitting. The largest splitting found in the top 1 eV of the filled states is 0.033 eV, between −0.64 and −0.61 eV from the valence top, at a point near k = (0.5, 0.25, 0.25). Bands are paired in order of energy, which understates a splitting where they cross. Here k is in the reciprocal axes of the conventional cell.", "The remaining notes are on the crystal's structure and ground state.", "The crystal's relaxation moved far from the starting structure.", "The crystal's strongest bonds, judged by their lengths, formed layers before its relaxation, and now form a three-dimensional network.", "The magnetic order is undecided, since the lowest states are too close to rank with confidence."]}, "run_times": {"this_property": ["r²SCAN+rVV10 single point with band energies (16 atoms, 63 k-points, bands at 125 k-points, spin-polarised): 77 s on 16 vCPUs (Intel Xeon).", "r²SCAN+rVV10 single point, 6 runs (spin-polarised): from 40 s to 1.7 min (both of those: 32 atoms, 32 k-points) on 16 vCPUs, summing to 6.8 min.", "Together these used 2.1 vCPU-hours."]}}